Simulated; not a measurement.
{"formula": "Bi3Te2S", "space_group": "P-3m1", "property": "Seebeck coefficient against doping and temperature", "of": {"carriers": "holes"}, "method": {"name": "Boltzmann equation at a constant relaxation time, on HSE06's bands with spin–orbit coupling, as our own script fitted them to its levels and r²SCAN's", "program": "The DFT code and BoltzTraP2 26.3.1", "known_error": "In our tests on five undoped semimetals at 300 K, it had the wrong sign in two, and missed the measured coefficients by 8 to 79 μV/K, while it gave another, Fe₂VAl, a false gap of about 1 eV. In later tests with the DFT code on ScAs and WSi₂, whose bands overlap by over 1 eV, it had the right signs, and missed their small coefficients by up to 7 μV/K. In our tests on 16 doped crystals with gaps under 1 eV in r²SCAN, it missed 66 measured coefficients by 20 μV/K in the median, and nine in ten by under 70. Our checks add no k-points between the lines that a note describes, so a value can occasionally be off by several times what they show, above all where many bands cross near an edge, as in a supercell."}, "notes": ["The undoped values hang on the gap, and the coefficient above all on the assumption that electrons and holes have the same relaxation time.", "Each mass is that of one parabolic band with as many holes and the same conductivity or Seebeck coefficient. Those are of the holes alone, and count the undoped crystal's own among them. The Seebeck mass is null where no such band was found.", "While one sign of carrier conducts, the coefficient depends on how the relaxation time changes with energy, and not on its length. The second set of values has scattering in proportion to the density of states, which in doped crystals missed measurements by more, nearly always falling short, and sometimes had the wrong sign.", "Doping only moves the Fermi level in the static crystal's bands, which is crude at 10²¹ per cm³. Phonon drag and polarons are left out, and whether the crystal can be so doped or so heated isn't calculated.", "The remaining notes are on the crystal's structure and ground state.", "The ground state's two gaps alone don't show whether spin–orbit coupling has inverted the bands."], "caution": "Some of these results are doubtful; see the notes after them.", "values": {"net_doping_per_cm3": [1e+18, 1e+19, 1e+20, 1e+21], "seebeck_coefficient_microvolt_per_K": {"300 K": [72, 95, 106, 4], "600 K": [24, 29, 70, 19], "900 K": [1, 4, 28, 36]}, "seebeck_coefficient_with_scattering_by_density_of_states_microvolt_per_K": {"300 K": [74, 71, 39, 3], "600 K": [39, 42, 59, 11], "900 K": [30, 31, 45, 23]}, "seebeck_coefficient_by_axis_microvolt_per_K": {"a": {"300 K": [76, 99, 108, 4], "600 K": [30, 36, 74, 19], "900 K": [8, 10, 34, 36]}, "c": {"300 K": [-26, -2, 31, 28], "600 K": [-140, -136, -92, 42], "900 K": [-163, -162, -148, 43]}}, "conductivity_over_relaxation_time_1e18_per_ohm_m_s": {"300 K": [2.8, 3.1, 7.3, 21], "600 K": [7.2, 7.3, 8.6, 22], "900 K": [11, 11, 11, 22]}, "conductivity_over_relaxation_time_by_axis_1e18_per_ohm_m_s": {"a": {"300 K": [4.0, 4.4, 11, 31], "600 K": [10, 11, 13, 32], "900 K": [16, 16, 16, 32]}, "c": {"300 K": [0.35, 0.35, 0.54, 1.1], "600 K": [0.8, 0.78, 0.65, 0.98], "900 K": [1.3, 1.3, 1.1, 0.97]}}, "undoped_seebeck_coefficient_microvolt_per_K": {"300 K": 69, "600 K": 23, "900 K": 1}, "undoped_seebeck_coefficient_with_scattering_by_density_of_states_microvolt_per_K": {"300 K": 74, "600 K": 39, "900 K": 29}, "undoped_seebeck_coefficient_by_axis_microvolt_per_K": {"a": {"300 K": 73, "600 K": 29, "900 K": 7}, "c": {"300 K": -29, "600 K": -140, "900 K": -163}}, "undoped_conductivity_over_relaxation_time_1e18_per_ohm_m_s": {"300 K": 2.8, "600 K": 7.2, "900 K": 11}, "undoped_conductivity_over_relaxation_time_by_axis_1e18_per_ohm_m_s": {"a": {"300 K": 4.0, "600 K": 10, "900 K": 16}, "c": {"300 K": 0.35, "600 K": 0.8, "900 K": 1.3}}, "undoped_carriers_of_each_sign_per_cm3": {"300 K": 2.1e+19, "600 K": 8.2e+19, "900 K": 1.5e+20}, "fermi_level_below_the_valence_band_top_eV": {"300 K": [0.01, 0.01, 0.06, 0.33], "600 K": [0.01, 0.02, 0.05, 0.33], "900 K": [0.02, 0.02, 0.05, 0.32]}, "conductivity_mass_in_electron_masses": {"300 K": [0.29, 0.3, 0.4, 1.3], "600 K": [0.51, 0.52, 0.56, 1.3], "900 K": [0.69, 0.69, 0.72, 1.3]}, "seebeck_mass_in_electron_masses": {"300 K": [0.83, 0.84, 0.93, null], "600 K": [0.82, 0.82, 0.79, 0.33], "900 K": [0.7, 0.7, 0.68, 0.43]}, "highest_power_factor_over_relaxation_time_1e10_W_per_m_K2_s": {"300 K": 8.3, "600 K": 6.6, "900 K": 4.3}, "doping_at_that_power_factor_per_cm3": {"300 K": 9e+19, "600 K": 2e+20, "900 K": 4e+20}, "seebeck_coefficient_at_that_power_factor_microvolt_per_K": {"300 K": 109, "600 K": 74, "900 K": 53}, "gap_of_these_bands_eV": 0.04}, "structure": {"cell": {"a": 4.317, "c": 24.045}, "sites": [["Bi", "2c", 0, 0, 0.1038], ["Bi", "2d", "1/3", "2/3", 0.2764], ["Bi", "2d", "1/3", "2/3", 0.5354], ["Te", "2c", 0, 0, 0.3502], ["Te", "2d", "1/3", "2/3", 0.8092], ["S", "2d", "1/3", "2/3", 0.0529]], "relaxed_in": "r²SCAN+rVV10", "starting_structure": "a calculated one from the Materials Project"}, "ground_state": {"method": "r²SCAN+rVV10", "program": "dft", "energy_above_hull_meV_per_atom": 53, "magnetic_order": "none"}, "notes_on_the_results": {"notes": ["The bands are r²SCAN's, corrected by a fit to HSE06's own levels at 34 k-points. Near the edges the fit misses a point that is left out of it by about 5 meV, on average.", "The bands have a gap of 0.04 eV, against a gap of 0.06 eV in r²SCAN with spin–orbit coupling. A narrow gap or an overlap can change much with the method, and these results with it. HSE06 was made self-consistent on a thin k-mesh, which can widen a narrow gap by about 0.05 eV.", "The sums count the calculated bands' states within 1.2 eV of the band edges, with BoltzTraP2's limit on the Fermi function's argument (fd._FD_XMAX) set to 60. For the second set, our script finds the mean squared velocity at each energy in bins of 0.005 meV, on up to eight randomly shifted k-meshes.", "BoltzTraP2 interpolated the bands from 1,033 k-points that symmetry leaves distinct, and misses further points near the edges by about 1 meV. The crystal's lattice planes lie up to 24.0 Å apart, so each k-point near a band edge was put on a line of 16 across the zone, at right angles to those planes. As a check, the sums were repeated with lines of half as many, and with a Fourier series that is smoother from one line to the next, and on a coarser mesh of the interpolated bands, each time with other random shifts. That changes the given tables of Seebeck coefficients and conductivities by 5% or less, with a coefficient's size taken as at least 86 μV/K and at most 500.", "If the real crystal has a gap, even HSE06 may leave it too narrow or closed, since the structure was relaxed without one, which can move the bonds that set it.", "The undoped crystal's own electrons and holes change the coefficient by 10 μV/K or more up to 10¹⁹ per cm³ at 300 K, up to 10²⁰ at 600 K and up to 10²⁰ at 900 K, and the second set's often at heavier doping and lower temperature too. Those values hang on the gap, and on giving electrons and holes the same relaxation time.", "The values without an axis are for grains of all orientations side by side. It can conduct under 5% as well along c as it does at best, so the coefficient there is of little use, and a few carriers of the other sign can set it.", "The highest power factor is sought among the dopings of 10¹⁷ to 10²¹ per cm³ that give the coefficient the carriers' own sign, and leave the Fermi level within 0.5 eV of the gap. At 600 and 900 K its coefficient is under 100 μV/K in size, so the carriers' own conduction of heat would leave a poor thermoelectric.", "The remaining notes are on the crystal's structure and ground state.", "Another structure of this formula, one built by analogy with a form of Bi₃Te₂Se, in space group P-3m1 too but with its atoms arranged differently, lies 48 meV per atom below the crystal.", "The ground state's bands, in r²SCAN+rVV10, touch or overlap only slightly, and that functional can close a real gap."]}, "run_times": {"this_property": ["r²SCAN single point, 2 runs (12 atoms): 6 s (27 k-points) and 12 s (144 k-points) on 4 vCPUs (AMD EPYC).", "r²SCAN single point with band energies, 2 runs (12 atoms, 98 k-points): 13 s (bands at 71 k-points) and 14 s (bands at 232 k-points) on 16 vCPUs (AMD EPYC).", "r²SCAN single point with band energies, 2 runs (12 atoms, 98 k-points): 14 s (bands at 14 k-points) and 16 s (bands at 15 k-points) on 4 vCPUs (AMD EPYC).", "r²SCAN+SOC single point with band energies, 16 runs (12 atoms, 98 k-points): from 15 s (bands at 4 k-points) to 3.4 min (bands at 87 k-points) on 16 vCPUs, summing to 22 min.", "Gaussian-process model of a hybrid's correction to the bands, 3 runs: 1 s each on 4 vCPUs (AMD EPYC), summing to 3 s.", "HSE06+SOC single point with band energies, 4 runs (12 atoms, 16 k-points, light settings): from 87 s (bands at 6 k-points) to 2.4 min (bands at 9 k-points) on 32 vCPUs (AMD EPYC), summing to 7.6 min.", "BoltzTraP2, band interpolation and Boltzmann transport, 4 runs (12 atoms, 10 bands): from 24 s (521 irreducible k-points) to 69 s (1,033 irreducible k-points) on 4 vCPUs (AMD EPYC), summing to 3.4 min.", "Together these used 10 vCPU-hours."]}}